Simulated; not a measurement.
{"formula": "C4H14Al2N2O10P2", "space_group": "P2_1/c", "property": "Bader charges", "method": {"name": "r²SCAN+rVV10, with Bader's analysis of the density", "program": "our DFT code", "known_error": "In our tests on over 100 crystals, our DFT code's and VASP's mean charges of an element differed by 0.01 e in the median, and by about 0.3 e at most, in perchlorates, where our DFT code's match a calculation with all the electrons."}, "notes": ["Sites are numbered by element in the order of the structure's list, and are given only where an element's atoms differ by 0.05 e or more.", "A Bader charge is not an oxidation state: in a salt it's usually smaller, and in an alloy it also counts how the atoms share the space.", "Our own script averages the atoms' charges, and gives any maximum of the density on a bond between two like atoms of a non-metal or metalloid to those atoms.", "The remaining notes are on the crystal's structure and ground state.", "The gap in r²SCAN+rVV10 is typically 20 to 30% too narrow, by our tests."], "values": {"mean_charges_e": {"N": -1.17, "H": 0.29, "Al": 2.6, "C": 0.28, "P": 3.89, "O": -1.58}, "charges_of_unlike_sites_e": {"H1": 0.09, "H2": 0.52, "H3": 0.54, "H4": 0.08, "H5": 0.08, "H6": 0.09, "H7": 0.59, "O1": -1.53, "O2": -1.64, "O3": -1.63, "O4": -1.63, "O5": -1.46}, "mean_basin_volumes_Å3": {"N": 10.5, "H": 4.1, "Al": 3.5, "C": 7.7, "P": 2.7, "O": 15.9}}, "structure": {"cell": {"a": 8.64, "b": 6.878, "c": 9.423, "beta": 92.39}, "sites": [["N", "4e", 0.0132, 0.0484, 0.1474], ["H", "4e", 0.0044, 0.2487, 0.8999], ["H", "4e", 0.0555, 0.675, 0.3509], ["H", "4e", 0.0594, 0.0105, 0.2497], ["H", "4e", 0.1745, 0.1418, 0.8319], ["H", "4e", 0.2004, 0.2234, 0.0913], ["H", "4e", 0.2248, 0.5304, 0.562], ["H", "4e", 0.4431, 0.0936, 0.9042], ["Al", "4e", 0.463, 0.6416, 0.2224], ["C", "4e", 0.0799, 0.1213, 0.9034], ["C", "4e", 0.1431, 0.0905, 0.0536], ["P", "4e", 0.2929, 0.5989, 0.938], ["O", "4e", 0.1246, 0.606, 0.885], ["O", "4e", 0.3003, 0.5991, 0.1023], ["O", "4e", 0.3707, 0.0868, 0.3842], ["O", "4e", 0.3806, 0.7188, 0.3881], ["O", "4e", 0.4906, 0.0977, 0.8135]], "relaxed_in": "r²SCAN+rVV10", "starting_structure": "a measured one from the Crystallography Open Database"}, "ground_state": {"method": "r²SCAN+rVV10", "program": "our DFT code", "energy_above_hull_meV_per_atom": 71, "magnetic_order": "none"}, "run_times": {"this_property": ["Our DFT code, r²SCAN+rVV10 single point with Bader charges (68 atoms, 72 k-points): 51 s on 16 vCPUs (AMD EPYC)."]}}